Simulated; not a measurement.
{"formula": "Mg2AgAu2", "space_group": "P4/mbm", "property": "Bader charges", "method": {"name": "r²SCAN, with Bader's analysis of the density", "program": "our DFT code", "known_error": "In our tests on over 100 crystals, our DFT code's and VASP's mean charges of an element differed by 0.01 e in the median, and by about 0.3 e at most, in perchlorates, where our DFT code's match a calculation with all the electrons."}, "notes": ["A Bader charge is not an oxidation state: in a salt it's usually smaller, and in an alloy it also counts how the atoms share the space.", "Our own script averages the atoms' charges, and gives any maximum of the density on a bond between two like atoms of a non-metal or metalloid to those atoms.", "Electrons between the atoms, as in an electride, count as an atom's unless the density has a maximum there.", "The values leave out spin–orbit coupling."], "values": {"mean_charges_e": {"Mg": 1.61, "Ag": -0.2, "Au": -1.51}, "mean_basin_volumes_Å3": {"Mg": 5.9, "Ag": 22.6, "Au": 28.8}}, "structure": {"cell": {"a": 7.499, "c": 3.276}, "sites": [["Mg", "4g", 0.1621, 0.6621, 0], ["Ag", "2b", 0, 0, 0.5], ["Au", "4h", 0.3633, 0.8633, 0.5]], "relaxed_in": "r²SCAN", "starting_structure": "a calculated one from the Alexandria database"}, "ground_state": {"method": "r²SCAN", "program": "our DFT code", "energy_above_hull_meV_per_atom": 67, "magnetic_order": "none"}, "run_times": {"this_property": ["Our DFT code, r²SCAN single point with Bader charges (10 atoms, 500 k-points): 29 s on 4 vCPUs (Intel Xeon)."]}}